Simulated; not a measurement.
{"formula": "CuAs2O6", "space_group": "C2/c", "property": "orbital make-up of the electronic states", "method": {"name": "r²SCAN+U (U = 3 eV on Cu), with Löwdin's projections of the states", "program": "our DFT code", "known_error": "In our tests on eleven compounds of Cr to Ni, VASP's U, which acts on other orbitals than our DFT code's, gave the d states 1 to 9 points more of the valence edge, in one made the lowest empty state another band's, and moved the d states' centre up by up to 0.4 eV and the anion's p down by up to 0.6 in the five where those were compared, while another choice of orbitals often changes a share by 10 to 60% of itself."}, "notes": ["Our DFT code projects the states on free atoms' orbitals, made orthogonal by Löwdin's method, and our own script averages over energy, so counts and shares are approximate.", "A shell's centre is the mean energy of the middle 80% of its filled states, over all its element's atoms, and its marks are the means around their 10% and 90% points. Its count includes its share of the bonds, so a formally empty shell has one too.", "What a shell has below the lowest energy that is counted, as in the 2s bands of N, O and F, is left out, so its count can be short.", "Energies are from the valence-band top, and states are counted down to −12 eV, or −17 for As 4s. A shell may have gaps between its marks, so its centre is a mean and needn't be a level. Weight in a distant band can pull a mark far out, and the centre too.", "The U lowers the filled states of the shell that it acts on and raises the empty ones, so these figures depend on its size.", "The shares of the highest filled and the lowest empty state are means over any states that are degenerate with them. Those within 0.3 eV can differ, since a flatter band nearby can outweigh that state.", "The rest of the states lies in shells that aren't named, such as most elements' outer s, or in no orbital, as between the atoms. Most metals' empty p shells aren't projected on, so their neighbours' counts and shares take in part of that weight.", "The remaining notes are on the crystal's structure and ground state.", "In our tests on ten oxides and oxychlorides of divalent Cu, the gap in r²SCAN with a U missed measured ones by 0.4 eV on average, and was from 1.0 too narrow to 0.4 too wide.", "r²SCAN+U can choose the wrong magnetic order, or give one to a crystal that really has none."], "caution": "The crystal's structure or ground state is in some doubt; see the notes after the results.", "structure": {"cell": {"a": 10.379, "b": 8.989, "c": 5.271, "beta": 111.04}, "sites": [["Cu", "4e", 0, 0.1021, 0.25], ["As", "8f", 0.2182, 0.4011, 0.2535], ["O", "8f", 0.1105, 0.0798, 0.633], ["O", "8f", 0.1441, 0.4969, 0.4551], ["O", "8f", 0.1558, 0.2323, 0.1981]], "relaxed_in": "r²SCAN+U (U = 3 eV on Cu)", "starting_structure": "a calculated one from the Alexandria database"}, "values": {"filled_shells": {"Cu 3d": {"electrons_per_atom": 9.1, "centre_eV": -3.3, "lower_mark_eV": -5.5, "upper_mark_eV": -1.1}, "As 4s": {"electrons_per_atom": 0.5, "centre_eV": -9.65, "lower_mark_eV": -11.5, "upper_mark_eV": -5.7}, "As 4p": {"electrons_per_atom": 1.2, "centre_eV": -5.68, "lower_mark_eV": -8.7, "upper_mark_eV": -2.4}, "O 2p": {"electrons_per_atom": 5.0, "centre_eV": -3.24, "lower_mark_eV": -7.3, "upper_mark_eV": -1.0}}, "shares_within_0.3_eV_of_the_valence_band_top_percent": {"O 2p": 58, "Cu 3d": 38, "As 4p": 1, "the rest": 3}, "shares_within_0.3_eV_of_the_conduction_band_bottom_percent": {"Cu 3d": 72, "O 2p": 19, "As 4p": 2, "As 4s": 1, "the rest": 6}, "shares_of_the_highest_filled_state_percent": {"O 2p": 58, "Cu 3d": 39, "As 4p": 1, "the rest": 3}, "shares_of_the_lowest_empty_state_percent": {"Cu 3d": 72, "O 2p": 17, "As 4p": 2, "As 4s": 2, "the rest": 7}}, "ground_state": {"method": "r²SCAN+U", "program": "our DFT code", "energy_above_hull_meV_per_atom": 30, "magnetic_order": "antiferromagnetic"}, "notes_on_the_results": {"notes": ["The remaining notes are on the crystal's structure and ground state.", "The crystal lies 30 meV per atom above another structure of this formula, one from Alexandria in space group C2/m.", "The electrons with a U may settle in several states, and this is the lowest that a search found in this cell."]}, "run_times": {"this_property": ["Our DFT code, r²SCAN+U single point with density of states (18 atoms, 80 k-points, 891-point k-mesh for the density of states, spin-polarised): 97 s on 16 vCPUs (AMD EPYC)."]}}